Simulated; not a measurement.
{"formula": "PdZn", "space_group": "Pm-3m", "property": "orbital make-up of the electronic states", "method": {"name": "r²SCAN, with Löwdin's projections of the states", "program": "our DFT code", "known_error": "In our tests on 61 crystals, our DFT code and VASP agreed within 0.05 eV on a centre and 1 point on a share nine times in ten, but another choice of orbitals often changes a share by 10 to 60% of itself, and typically moves a centre by 0.1 eV, or by 0.3 for an early metal's d and 0.7 for a metal's p."}, "notes": ["Our DFT code projects the states on free atoms' orbitals, made orthogonal by Löwdin's method, and our own script averages over energy, so counts and shares are approximate.", "A shell's centre is the mean energy of the middle 80% of its filled states, over all its element's atoms, and its marks are the means around their 10% and 90% points. Its count includes its share of the bonds, so a formally empty shell has one too.", "In our tests against measurement (in arXiv:1505.05245 and arXiv:2007.11150), r²SCAN put the d states of Zn and Cd 1.6 to 3.2 eV too high.", "Energies are from the Fermi level, and states are counted down to −12 eV, or −17 for Zn 3d. A shell may have gaps between its marks, so its centre is a mean and needn't be a level. Weight in a distant band can pull a mark far out, and the centre too.", "Densities of states are of both spins, and are converged to about 5%, except beside narrow peaks and in dips. Those at the Fermi level are averaged over about 0.1 eV, so beside a steep edge they take in its tail."], "caution": "Some of these results are doubtful; see the notes after them.", "structure": {"cell": {"a": 3.031}, "sites": [["Pd", "1a", 0, 0, 0], ["Zn", "1b", 0.5, 0.5, 0.5]], "relaxed_in": "r²SCAN", "starting_structure": "a calculated one from the Alexandria database"}, "values": {"filled_shells": {"Pd 4d": {"electrons_per_atom": 9.6, "centre_eV": -3.4, "lower_mark_eV": -5.7, "upper_mark_eV": -2.1}, "Zn 3d": {"electrons_per_atom": 10.0, "centre_eV": -7.55, "lower_mark_eV": -7.9, "upper_mark_eV": -6.7}}, "states_at_the_fermi_level_per_eV_per_atom": 0.39, "mean_states_per_eV_per_atom_in_ranges_from_the_fermi_level": {"−1.5 to 0 eV": 0.22, "−0.3 to 0 eV": 0.45, "0 to 0.3 eV": 0.36, "0 to 1.5 eV": 0.3}, "shares_at_the_fermi_level_percent": {"Pd 4d": 34, "Zn 3d": 1, "the rest": 65}, "states_at_the_fermi_level_per_eV_per_atom_of_its_element": {"Pd 4d": 0.27, "Zn 3d": 0.007}}, "ground_state": {"method": "r²SCAN", "program": "our DFT code", "energy_above_hull_meV_per_atom": 11, "magnetic_order": "none"}, "notes_on_the_results": {"notes": ["Within 1.5 eV of the Fermi level the density of states, per eV and atom and averaged over about 0.1 eV, is highest (0.46) at −0.15 eV. Within 1.5 eV of the Fermi level it is lowest (0.13) at −0.70 eV.", "The rest of the states lies in shells that aren't named, such as most elements' outer s, or in no orbital, as between the atoms. At the Fermi level it is so large that the named shells are a poor description. Most metals' empty p shells aren't projected on, so their neighbours' counts and shares take in part of that weight.", "The remaining notes are on the crystal's structure and ground state.", "The crystal lies 11 meV per atom above another structure of this formula, a measured one (COD 1538775) in space group P4/mmm."]}, "run_times": {"this_property": ["Our DFT code, r²SCAN single point with density of states (2 atoms, 12×12×12 k-mesh, 22×22×22 k-mesh for the density of states): 6 s on 4 vCPUs (AMD EPYC)."]}}